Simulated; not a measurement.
{"property": "formation energy and charge levels of a defect in a 2D semiconductor or insulator", "host": "monolayer MoTe₂ (2H)", "formula": "MoTe2", "defect": "Ba on a site of Mo", "symbol": "Ba_Mo", "series": ["Atoms on a site of Mo, in monolayer MoTe₂, with what is put in changing", "Monolayers with Ba on the site of a cation, with the host changing"], "method": "Plane-wave PAW DFT in our DFT code, on a free-standing monolayer that repeats only in its plane, with no symmetry and no vibrations. r²SCAN+rVV10 made 72 rough relaxations in a cell of 36 sites at one k-point, from different sites, remade bonds, random moves and net spins, and from the lowest neutral shapes among 120 relaxations in a learned potential. The search had no starts from the learned potential PET-MAD. In 3,051 other cases its starts gave a neutral form over 0.1 eV (4% of a typical gap) below the other first starts' in 1.0%, and such a form of another defect in 2.4%. That test covered only neutral states. r²SCAN+rVV10 relaxed the lowest few at each charge in the main cell of 108 sites at Γ, and HSE06, which has no dispersion here, relaxed the lowest few of those, and each charge's shape at the next. r²SCAN+rVV10 also tried HSE06's lowest. rev-vdW-DF2 relaxed only r²SCAN+rVV10's lowest, or failing that HSE06's. Each of these three functionals has its own lattice, which is held. Forces were brought under 0.025 eV/Å. The charges from −2 to +2 were tried. The screened hybrid is a single point on HSE06's structure. It is r²SCAN with a share of exact exchange that follows the sheet's calculated screening, from 5% at short range to 100% at long range. Spin–orbit coupling is only in the values that name it, which are single points with any moment along the normal. Each listed charge's lowest state in the main cell was tested by our DFT code's search for lower electronic states. A charged cell is corrected to a lone defect by our own form of the dielectric-slab correction (after Komsa and others, Phys. Rev. X 4, 031044), with r²SCAN+rVV10's static polarisabilities and the far atoms' potentials.", "lab_check_and_known_error": "This kind missed its lab check for levels, sites and ionisation energies, and passed it for the type of doping. The levels were measured by tunnelling in Mo and W dichalcogenides on substrates, while these sheets are free, and are themselves uncertain by 0.1 to 0.35 eV. With spin–orbit shifts added, HSE06's one-electron levels missed 21 measured depths by 0.30 eV on average (14% of the gap, against a mark of 10%), mostly by being shallower, and ordered 87% of clearly different pairs rightly. Its charge transition levels missed 12 by 0.29 eV (15%), the screened hybrid's by 0.27 (14%), and both ordered only 55% rightly. HSE06 had the measured type of doping in 24 of 26 cases, and the site, shape or spin in 10 of 14, some of them measured on thicker crystals, and two hosts' ionisation energies missed by 3% on average. Before doubtful measurements were set aside those were 25 of 29, 10 of 15 and, for three hosts, 6%. No formation energy was checked against a measurement. In r²SCAN+rVV10, and mostly in Mo and W dichalcogenides, a cell about twice as large moved formation energies and levels by 0.02 eV on average (under 1% of the mean energy or gap), though a shallow carrier's can move by 0.2. In that functional VASP repeated 49 formation energies to 0.02 eV on average (0.7% of their mean size), and 99 levels to under 0.01 eV (0.3% of the gap). In 59 cases from across this kind, a search with three times the starts found an HSE06 state that was over 0.1 eV lower (4% of a typical gap) at 10 of 195 charges, by up to 0.85 eV, though at none in a Mo or W dichalcogenide.", "definitions": "A defect counts as named while its guests stay near their sites and no other atom leaves its own by most of a bond. Other defects of the same atoms, such as swaps, weren't searched in full. Charge transition levels are thermodynamic, between the lowest shapes and spins found at each charge, and include the weakly screened energy of charging a sheet in vacuum. Of the band gaps, only the screened hybrid's and G₀W₀'s have that energy too, so a level just beyond another method's edge (a negative depth) can be inside a free sheet's gap. The screened hybrid's depths can be a few tenths of an eV too large, as its gap is mostly wider than G₀W₀'s and lacks spin–orbit coupling. A substrate or a dielectric would narrow the gap, and make donors and acceptors shallower. A carrier spreads over the cell if its mean weight on the outer half of the atoms is over 60% of that on all. A charge that is only such a carrier isn't counted, and a method that doesn't hold a charge has no value for its levels. A defect that is positive at mid-gap acts as a donor, and one that is negative as an acceptor, while a neutral one may still be a deep trap. There two charges are given where a level lies within 0.1 eV, and a neutral defect's spread carrier counts as given up. The screening length is 2π times the in-plane polarisability. One-electron levels are Kohn–Sham eigenvalues above that method's valence band, aligned by the far atoms with no charge correction. They're among the ten bands on either side of the last filled one, less those that spread over the cell. Without spin or spin–orbit coupling each holds two electrons. HSE06's solid reservoirs have r²SCAN+rVV10's cells, which are scaled to its own minimum unless they hold layers, chains or molecules. In a limit that is rich in one of the host's elements, the monolayer sets the other's, and no further compound is considered. A method in which the monolayer is unstable against its elements has no such limits. Heights count from the bent sheet, and nearest atoms are in Å from the defect's middle, with z along the normal. Moments are Hirshfeld's. A small v is a vacancy.", "notes": ["Ba_Mo(+1) is counted, in r²SCAN+rVV10 and the runs that start from it, with a net spin of 1 μB and another shape. There: One Ba lies 0.55 Å along the normal from a site of Mo, with 8 Te at 3.10 (×3), 3.25 (×3) and 4.20 (×2) Å and 6 Mo at 3.82 (×5) and 3.84 Å.", "Ba_Mo(+1) has another spin within 0.05 eV in HSE06, so its spin is undecided.", "Ba_Mo(0) is counted, in r²SCAN+rVV10 and the runs that start from it, with a net spin of 0 μB.", "Ba_Mo(0) has another spin within 0.05 eV in HSE06, so its spin is undecided.", "Ba_Mo(0) has opposed moments in HSE06, which favours them, so it may be a broken-symmetry stand-in for the true spin state. Its largest moment is 0.9 μB there, and 0.6 in r²SCAN+rVV10.", "Ba_Mo(-1) has another spin within 0.05 eV in HSE06, so its spin is undecided.", "Ba_Mo(-1) has opposed moments in HSE06, which favours them, so it may be a broken-symmetry stand-in for the true spin state. Its largest moment is 0.7 μB there, and 0.6 in r²SCAN+rVV10.", "Ba_Mo(-2) is counted, in r²SCAN+rVV10 and the runs that start from it, with a net spin of 2 μB.", "In HSE06 the level to the charge +2 lies well inside the valence band, and isn't listed."], "host_values": {"lattice_constants_Å": {"HSE06": [3.512], "r²SCAN+rVV10": [3.54], "rev-vdW-DF2": [3.538]}, "bonds_in_HSE06_Å": {"Mo–Te": [2.7]}, "band_gap_eV": {"HSE06": 1.57, "screened hybrid": 1.9, "r²SCAN+rVV10": 1.17, "rev-vdW-DF2": 1.11, "r²SCAN+rVV10 with spin–orbit coupling": 1.04, "G₀W₀ from r²SCAN, on HSE06's structure": 1.67}, "valence_band_from_the_vacuum_eV": {"HSE06": -5.22, "screened hybrid": -5.4, "r²SCAN+rVV10": -5.08, "rev-vdW-DF2": -5.08, "r²SCAN+rVV10 with spin–orbit coupling": -4.95}, "static_screening_length_in_r²SCAN+rVV10_Å": 67.6, "carriers_trapped_by_the_perfect_sheet": {"about": "In the same cells and methods, the sheet with no defect was searched for a pair of holes or of electrons that traps itself, from joined atoms and broken bonds, and in HSE06 for a single carrier, from a few distortions. A positive depth means that they are lower trapped than in the band, and a negative one that the state is metastable. No barrier to trapping was calculated, and none of this was checked against a measurement.", "states": [{"carriers": "an electron", "structure_in_HSE06": "No bond is made or broken. The largest moment is 0.78 μB, on Mo.", "transition": "(0/-1)", "below_the_conduction_band_eV": {"HSE06": -0.06, "screened hybrid": 0.02}}, {"carriers": "two electrons", "structure_in_HSE06": "No bond is made or broken. The largest moment is 0.80 μB, on Mo.", "transition": "(0/-2)", "below_the_conduction_band_eV": {"HSE06": -0.33, "screened hybrid": -0.24}}]}, "formation_energy_eV_per_formula_unit": {"HSE06": -1.0, "r²SCAN+rVV10": -0.66, "rev-vdW-DF2": -0.53}}, "formation_energy_when_neutral_eV": {"caution": "Some of these results are doubtful; see the notes after them.", "from bcc Ba and bcc Mo": {"HSE06": 2.83, "r²SCAN+rVV10": 2.26, "rev-vdW-DF2": 2.41}, "on the two limits": "They are lower bounds, since a guest's own compounds with the host's elements may form first, which can raise them by several eV.", "Mo-rich, with Ba from bcc Ba": {"HSE06": 2.83, "r²SCAN+rVV10": 2.26, "rev-vdW-DF2": 2.41}, "Te-rich, with Ba from bcc Ba": {"HSE06": 1.83, "r²SCAN+rVV10": 1.59, "rev-vdW-DF2": 1.88}, "notes_on_the_results": {"caution": ["At the charge 0, r²SCAN+rVV10 has another shape or spin than HSE06, and rev-vdW-DF2 starts from that."]}}, "charge_with_the_Fermi_level_at_mid_gap": {"HSE06": "-1", "screened hybrid": "-1", "r²SCAN+rVV10": "-1", "rev-vdW-DF2": "0 or -1"}, "charges_stable_within_the_gap": {"HSE06": [0, -1, -2], "screened hybrid": [1, 0, -1, -2]}, "charge_transition_levels": [{"transition": "(+1/0)", "from_the_vacuum_eV": {"HSE06": -5.26, "screened hybrid": -5.23, "r²SCAN+rVV10": -5.2, "rev-vdW-DF2": -5.1, "r²SCAN+rVV10 with spin–orbit coupling": -5.17}, "above_the_valence_band_eV": {"HSE06": -0.04, "screened hybrid": 0.17, "r²SCAN+rVV10": -0.12, "rev-vdW-DF2": -0.02, "r²SCAN+rVV10 with spin–orbit coupling": -0.22}, "below_the_conduction_band_eV": {"HSE06": 1.61, "screened hybrid": 1.73, "r²SCAN+rVV10": 1.29, "rev-vdW-DF2": 1.13, "r²SCAN+rVV10 with spin–orbit coupling": 1.26}, "notes_on_the_results": {"caution": ["At the charge +1, r²SCAN+rVV10 has another shape or spin than HSE06, and rev-vdW-DF2 starts from that. At the charge 0, r²SCAN+rVV10 has another shape or spin than HSE06, and rev-vdW-DF2 starts from that."]}}, {"transition": "(0/-1)", "caution": "Some of these results are doubtful; see the notes after them.", "from_the_vacuum_eV": {"HSE06": -4.71, "screened hybrid": -4.69, "r²SCAN+rVV10": -4.69, "rev-vdW-DF2": -4.61, "r²SCAN+rVV10 with spin–orbit coupling": -4.65}, "above_the_valence_band_eV": {"HSE06": 0.5, "screened hybrid": 0.7, "r²SCAN+rVV10": 0.38, "rev-vdW-DF2": 0.47, "r²SCAN+rVV10 with spin–orbit coupling": 0.29}, "below_the_conduction_band_eV": {"HSE06": 1.07, "screened hybrid": 1.2, "r²SCAN+rVV10": 0.79, "rev-vdW-DF2": 0.64, "r²SCAN+rVV10 with spin–orbit coupling": 0.75}, "notes_on_the_results": {"caution": ["At the charge 0, r²SCAN+rVV10 has another shape or spin than HSE06, and rev-vdW-DF2 starts from that."]}}, {"transition": "(-1/-2)", "caution": "Some of these results are doubtful; see the notes after them.", "from_the_vacuum_eV": {"HSE06": -3.87, "screened hybrid": -3.75, "r²SCAN+rVV10": -3.77, "rev-vdW-DF2": -3.85, "r²SCAN+rVV10 with spin–orbit coupling": -3.75}, "above_the_valence_band_eV": {"HSE06": 1.34, "screened hybrid": 1.64, "r²SCAN+rVV10": 1.3, "rev-vdW-DF2": 1.23, "r²SCAN+rVV10 with spin–orbit coupling": 1.19}, "below_the_conduction_band_eV": {"HSE06": 0.23, "screened hybrid": 0.26, "r²SCAN+rVV10": -0.13, "rev-vdW-DF2": -0.12, "r²SCAN+rVV10 with spin–orbit coupling": -0.15}, "notes_on_the_results": {"caution": ["At the charge -2, r²SCAN+rVV10 has another shape or spin than HSE06, and rev-vdW-DF2 starts from that."]}}], "agreement_of_the_methods": "HSE06, r²SCAN+rVV10 and rev-vdW-DF2 agree on the sign of the formation energy from the elements, and span 0.57 eV, or 20% of the largest. HSE06, screened hybrid, r²SCAN+rVV10 and rev-vdW-DF2 agree on its charge at mid-gap, though a level lies close to there. From the vacuum, the 4 functionals' (+1/0) levels span 0.16 eV, or 10% of HSE06's gap. From the vacuum, the 4 functionals' (0/-1) levels span 0.10 eV, or 6% of HSE06's gap. From the vacuum, the 4 functionals' (-1/-2) levels span 0.12 eV, or 8% of HSE06's gap.", "states": [{"charge": 1, "method": "HSE06", "net_spin_μB": 3, "structure": "One Ba lies 0.11 Å sideways from a site of Mo, with 6 Te at 3.16 (×4) and 3.18 (×2) Å and 6 Mo at 3.60 (×2), 3.75 (×2) and 3.88 (×2) Å.", "largest_moments_μB": ["Mo 0.93", "Mo 0.93", "Mo 0.42", "Mo 0.42", "Mo 0.20", "Mo 0.20", "Mo -0.20"], "Bader_charges_e": ["Ba +1.13"], "one_electron_levels_in_the_gap_eV": {"HSE06": ["0.58: up, empty, 68% on Mo, 29% on Te", "0.79: up, empty, 73% on Mo, 26% on Te", "1.30: up, empty, 54% on Mo, 44% on Te", "1.55: up, empty, 71% on Mo, 29% on Te", "0.54 (×2): down, empty, 58% on Mo, 40% on Te", "1.04: down, empty, 64% on Mo, 31% on Te, 5% on Ba", "1.07: down, empty, 71% on Mo, 26% on Te", "1.43: down, empty, 67% on Mo, 31% on Te"], "r²SCAN+rVV10 with spin–orbit coupling": ["0.16: empty", "0.19 (×2): empty", "0.23: empty", "0.55: empty", "0.61: empty", "0.71: empty"]}, "charge_correction_eV": 0.61, "nearest_atoms": ["Ba 0.00 0.00 0.01", "Te 2.12 -1.36 -1.90", "Te -2.12 -1.36 -1.90", "Te 2.13 -1.36 1.91", "Te -2.13 -1.36 1.91", "Te 0.00 2.42 2.07", "Te 0.00 2.41 -2.06", "Mo -1.65 3.20 0.00", "Mo 1.65 3.20 0.00", "Mo 3.74 -0.24 0.00", "Mo -3.74 -0.24 0.00", "Mo 1.99 -3.33 0.00", "Mo -1.99 -3.33 0.00"], "next_states_found": [{"higher_by_eV": {"HSE06": 0.01}, "net_spin_μB": 1, "structure": "One Ba lies 0.40 Å along the normal from a site of Mo, with 8 Te at 3.10 (×3), 3.20 (×3) and 4.21 (×2) Å and 6 Mo at 3.77 (×2), 3.80 (×2) and 3.83 (×2) Å."}, {"higher_by_eV": {"HSE06": 0.04}, "net_spin_μB": 1, "structure": "One Ba lies 0.54 Å along the normal and 0.06 Å sideways from a site of Mo, with 8 Te at 3.09 (×3), 3.23 (×2), 3.24, 4.08 and 4.23 Å and 6 Mo at 3.81 (×5) and 3.82 Å. Of the host's atoms, these have drawn together: Te–Te from 3.51 to 3.14 Å."}]}, {"charge": 0, "method": "HSE06", "net_spin_μB": 2, "structure": "One Ba lies 0.08 Å sideways from a site of Mo, with 6 Te at 3.15 (×4) and 3.19 (×2) Å and 6 Mo at 3.63 (×2), 3.73 (×2) and 3.80 (×2) Å.", "largest_moments_μB": ["Mo 0.95", "Mo 0.95", "Mo -0.65", "Mo -0.64", "Mo 0.54", "Mo 0.54", "Mo -0.19"], "Bader_charges_e": ["Ba +1.13"], "one_electron_levels_in_the_gap_eV": {"HSE06": ["0.90: up, empty, 65% on Mo, 34% on Te", "0.98: up, empty, 65% on Mo, 32% on Te", "1.41: up, empty, 58% on Mo, 41% on Te", "1.55: up, empty, 71% on Mo, 29% on Te", "0.54: down, empty, 50% on Te, 49% on Mo", "1.07 (×2): down, empty, 67% on Mo, 29% on Te", "1.36: down, empty, 67% on Mo, 30% on Te"], "r²SCAN+rVV10 with spin–orbit coupling": ["0.19 (×2): empty", "0.58 (×2): empty", "0.70 (×2): empty"]}, "nearest_atoms": ["Ba 0.00 0.00 0.00", "Te -2.11 -1.32 1.93", "Te 2.11 -1.32 1.93", "Te -2.11 -1.32 -1.94", "Te 2.11 -1.32 -1.94", "Te 0.00 2.43 2.06", "Te 0.00 2.43 -2.06", "Mo -1.65 3.23 0.00", "Mo 1.65 3.23 0.00", "Mo 3.72 -0.23 0.00", "Mo -3.72 -0.23 0.00", "Mo 1.93 -3.27 0.00", "Mo -1.94 -3.27 0.00"], "next_states_found": [{"higher_by_eV": {"HSE06": 0.0}, "net_spin_μB": 4, "structure": "One Ba lies 0.12 Å sideways from a site of Mo, with 10 Te at 3.16 (×4), 3.18 (×2) and 4.23 (×4) Å and 6 Mo at 3.60 (×2), 3.72 (×2) and 3.82 (×2) Å."}, {"higher_by_eV": {"HSE06": 0.18}, "net_spin_μB": 6, "structure": "One Ba lies 0.05 Å sideways from a site of Mo, with 8 Te at 3.16 (×2), 3.20 (×4) and 4.18 (×2) Å and 6 Mo at 3.66 (×2), 3.71 (×2) and 3.79 (×2) Å."}]}, {"charge": -1, "method": "HSE06", "net_spin_μB": 1, "structure": "One Ba lies on a site of Mo, with 6 Te at 3.14 Å and 6 Mo at 3.74 Å.", "largest_moments_μB": ["Mo -0.68", "Mo -0.68", "Mo 0.65", "Mo 0.64", "Mo 0.55", "Mo 0.55", "Mo 0.19"], "Bader_charges_e": ["Ba +1.12"], "one_electron_levels_in_the_gap_eV": {"HSE06": ["0.03: up, filled, 56% on Mo, 40% on Te", "1.01: up, empty, 69% on Mo, 30% on Te", "1.12: up, empty, 67% on Mo, 29% on Te", "1.54: up, empty, 56% on Mo, 43% on Te", "1.04: down, empty, 68% on Mo, 30% on Te", "1.16: down, empty, 65% on Mo, 30% on Te, 5% on Ba", "1.31: down, empty, 67% on Mo, 31% on Te"], "r²SCAN+rVV10 with spin–orbit coupling": ["0.57: empty", "0.61 (×2): empty", "0.66: empty", "0.85: empty"]}, "charge_correction_eV": 0.66, "nearest_atoms": ["Ba 0.00 0.00 -0.02", "Te -2.14 -1.23 1.93", "Te -0.01 2.46 1.94", "Te 2.12 -1.23 1.94", "Te 2.13 -1.24 -1.96", "Te -0.01 2.47 -1.96", "Te -2.15 -1.24 -1.95", "Mo 3.73 -0.12 -0.01", "Mo 1.76 3.29 -0.01", "Mo -3.74 -0.12 -0.01", "Mo -1.98 -3.18 0.00", "Mo 1.96 -3.18 -0.01", "Mo -1.78 3.29 -0.01"], "next_states_found": [{"higher_by_eV": {"HSE06": 0.01}, "net_spin_μB": 3, "structure": "One Ba lies on a site of Mo, with 6 Te at 3.14 Å and 6 Mo at 3.73 Å."}, {"higher_by_eV": {"HSE06": 0.24}, "net_spin_μB": 5, "structure": "One Ba lies 0.07 Å sideways from a site of Mo, with 8 Te at 3.15 (×4), 3.19 (×2) and 4.23 (×2) Å and 6 Mo at 3.66 (×2), 3.75 (×2) and 3.82 (×2) Å."}]}, {"charge": -2, "method": "HSE06", "net_spin_μB": 4, "structure": "One Ba lies on a site of Mo, with 6 Te at 3.14 Å and 6 Mo at 3.77 Å.", "largest_moments_μB": ["Mo 0.78", "Mo 0.78", "Mo 0.78", "Mo 0.78", "Mo 0.78", "Mo 0.78", "Mo 0.19"], "Bader_charges_e": ["Ba +1.14"], "one_electron_levels_in_the_gap_eV": {"HSE06": ["0.02 (×2): up, filled, 67% on Te, 27% on Mo, 6% on Ba", "0.28: up, filled, 75% on Mo, 25% on Te", "1.35 (×2): up, empty, 50% on Te, 49% on Mo", "0.01: down, filled, 56% on Te, 44% on Mo", "0.07 (×2): down, filled, 55% on Te, 44% on Mo", "1.36 (×3): down, empty, 69% on Mo, 28% on Te"], "r²SCAN+rVV10 with spin–orbit coupling": ["0.04: filled", "0.25 (×2): filled", "0.65: empty", "0.73 (×2): empty"]}, "charge_correction_eV": 2.64, "nearest_atoms": ["Ba 0.00 0.00 0.01", "Te 0.00 2.47 -1.94", "Te -2.14 -1.23 -1.94", "Te 2.14 -1.23 -1.94", "Te 0.00 2.47 1.94", "Te 2.14 -1.23 1.94", "Te -2.14 -1.23 1.94", "Mo 2.02 -3.18 0.00", "Mo 3.76 -0.15 0.00", "Mo -2.02 -3.18 0.00", "Mo 1.75 3.34 0.00", "Mo -3.76 -0.15 0.00", "Mo -1.75 3.34 0.00"], "next_states_found": [{"higher_by_eV": {"HSE06": 0.07}, "net_spin_μB": 2, "structure": "One Ba lies on a site of Mo, with 6 Te at 3.14 Å and 6 Mo at 3.74 (×3) and 3.75 (×3) Å. Its moments are opposed (a broken-symmetry state), so this isn't a true gap between multiplets."}]}], "run_times": ["r²SCAN+rVV10 single point in our DFT code (36 atoms): 14 s on 4 vCPUs (AMD EPYC).", "r²SCAN+rVV10 rough relaxations of the search, up to eight in turn, in our DFT code, 20 runs (36 atoms): 45 to 1,424 s each on 4 vCPUs (AMD EPYC 9755).", "relaxations with a learned potential, and not DFT (36 atoms): 5 s on one shared H100.", "r²SCAN+rVV10 single point in our DFT code, 7 runs (108 atoms): 43 to 315 s each on 16 vCPUs (AMD EPYC, AMD EPYC 9755, Intel Xeon 6975P-C).", "r²SCAN+rVV10 relaxation in our DFT code, 16 runs (108 atoms): 183 to 1,253 s each on 16 vCPUs (AMD EPYC 9755, Intel Xeon 6975P-C).", "HSE06 single point in our DFT code (108 atoms): 14 s on one H100.", "HSE06 relaxation in our DFT code, 23 runs (108 atoms): 17 to 41 s each on one H100.", "HSE06 search for a lower electronic state in our DFT code, 6 runs (108 atoms): 50 to 192 s each on one H100.", "r²SCAN+rVV10 search for a lower electronic state in our DFT code, 8 runs (108 atoms): 752 to 4,444 s each on 16 vCPUs (AMD EPYC 9755, Intel Xeon Platinum 8488C).", "screened hybrid single point in our DFT code (108 atoms): 31 s on one H200.", "screened hybrid single point with a search for a lower electronic state in our DFT code, 5 runs (108 atoms): 52 to 171 s each on one H100.", "rev-vdW-DF2 single point in our DFT code (108 atoms): 26 s on 16 vCPUs (AMD EPYC).", "rev-vdW-DF2 relaxation with a search for a lower electronic state in our DFT code, 5 runs (108 atoms): 153 to 877 s each on 16 vCPUs (AMD EPYC 9755, Intel Xeon Platinum 8259CL).", "r²SCAN+rVV10 spin–orbit single point in our DFT code (108 atoms): 15 s on one H200.", "r²SCAN+rVV10 spin–orbit single point with a search for a lower electronic state in our DFT code, 5 runs (108 atoms): 24 to 72 s each on one H100."]}